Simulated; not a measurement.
{"formula": "BaLaAlS4", "space_group": "P2_1/m", "property": "band gap", "method": {"name": "HSE06, without phonons or spin–orbit coupling, but for the values that name the coupling", "program": "dft", "known_error": "In our tests on 150 semiconductors to which it gave 1 to 4 eV, HSE06 missed the measured gap by 0.3 eV on average, and was up to about 1 eV too narrow in ionic ones."}, "notes": ["HSE06's band edges were sought on its k-mesh, at points where the ground state's bands lie at or near their edges, and where its own levels pointed to a narrower gap. So a place that symmetry doesn't fix is usually taken from those bands, and is only rough.", "Coordinates of k are in the reciprocal axes of the conventional cell."], "structure": {"cell": {"a": 6.647, "b": 6.658, "c": 8.527, "beta": 108.08}, "sites": [["Ba", "2e", 0.2322, 0.25, 0.4328], ["La", "2e", 0.2743, 0.25, 0.9473], ["Al", "2e", 0.7232, 0.25, 0.8118], ["S", "2e", 0.9183, 0.25, 0.6417], ["S", "2e", 0.918, 0.25, 0.0764], ["S", "4f", 0.5046, 0.0058, 0.2352]], "relaxed_in": "r²SCAN+rVV10", "starting_structure": "a calculated one from the Alexandria database"}, "values": {"band_gap_eV": 2.61, "gap_type": "indirect", "valence_top_at": "Γ", "conduction_bottom_at": "zone-boundary point k = (0.5, 0, 0)", "least_direct_gap_eV": 2.86, "least_direct_gap_at": "near k = (0.42, 0, −0.01)", "band_gap_with_spin_orbit_eV": 2.61}, "ground_state": {"method": "r²SCAN+rVV10", "program": "dft", "energy_above_hull_meV_per_atom": 1, "band_gap_eV": 2.1, "magnetic_order": "none"}, "notes_on_the_results": {"notes": ["Spin–orbit coupling doesn't change the gap in r²SCAN on this structure, and so is taken not to change HSE06's."]}, "run_times": {"this_property": ["HSE06 single point with band energies (14 atoms, 24 k-points, bands at 3 k-points): 19 s on 16 vCPUs (AMD EPYC).", "r²SCAN single point (14 atoms, 24 k-points): 9 s on 4 vCPUs (AMD EPYC).", "r²SCAN single point (14 atoms, 120 k-points): 10 s on 16 vCPUs (AMD EPYC).", "r²SCAN single point with band energies (14 atoms, 24 k-points, bands at 76 k-points): 28 s on 16 vCPUs (Intel Xeon).", "r²SCAN single point with band energies, 2 runs (14 atoms, 24 k-points): 11 s (bands at 20 k-points) and 15 s (bands at 21 k-points) on 4 vCPUs (AMD EPYC).", "r²SCAN+SOC single point with band energies (14 atoms, 24 k-points, with a search for the band edges over many further k-points): 16 s on 16 vCPUs (AMD EPYC).", "Together these used 22 vCPU-minutes.", "Of these, the runs added for a study of the band edges with spin–orbit coupling (methods run: r²SCAN, r²SCAN+SOC) used 17 vCPU-minutes.", "A calculation may also rest on runs that weren't added for it."]}}